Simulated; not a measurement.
{"formula": "Mg4HfPt15", "space_group": "P4/mmm", "property": "relaxed structure and formation energy", "method": {"name": "r²SCAN", "program": "our DFT code", "known_error": "On alloys and other crystals with few anions or none in our tests, it missed measured formation enthalpies by 0.05 eV per atom and volumes by 1.5% on average. Its competing phases and elements may have used any of our builds. Put on one zero, their energies agreed within 0.13 meV per atom in nine of ten, but about one magnetic run in fifty ended in another state."}, "notes": ["A learned potential took the relaxation's first steps, and DFT finished it. No distortion of lower symmetry was looked for, except any that an order of spins or orbitals brings, so the crystal may be unstable against one.", "The values with spin–orbit coupling rest on a further run, with no atom moved. All the others leave it out. In our tests on six compounds, our DFT code and VASP differed by 0.01 eV per atom on average in the coupling's effect on the formation energy.", "The hull is built from a list of measured and predicted phases of these elements, in the same method. Most of those were relaxed by a learned potential and then loosely by DFT, which in a few left the potential's cell as it was.", "In our tests the cohesive energies of 22 transition metals missed by 0.4 eV per atom on average, and a compound carries its elements' errors in proportion.", "The states at the Fermi level are averaged over about 0.1 eV.", "A label such as Mg1 counts that element's sites, in the structure's order.", "The formation energy is relative to hcp Mg, hcp Hf and fcc Pt.", "Our list of phases has no other structure of this formula, so none was compared."], "structure": {"cell": {"a": 3.948, "c": 19.674}, "sites": [["Mg", "2g", 0, 0, 0.2032], ["Mg", "2g", 0, 0, 0.4004], ["Hf", "1a", 0, 0, 0], ["Pt", "1c", 0.5, 0.5, 0], ["Pt", "2e", 0, 0.5, 0.5], ["Pt", "2h", 0.5, 0.5, 0.2019], ["Pt", "2h", 0.5, 0.5, 0.4009], ["Pt", "4i", 0, 0.5, 0.1018], ["Pt", "4i", 0, 0.5, 0.3015]], "relaxed_in": "r²SCAN", "before_relaxation": {"source": "a guess, made by putting other elements into another crystal's structure, and relaxing or resizing it with learned potentials", "space_group": "P4/mmm", "cell": {"a": 3.953, "c": 19.656}, "sites": [["Mg", "2g", 0, 0, 0.2032], ["Mg", "2g", 0, 0, 0.4007], ["Hf", "1a", 0, 0, 0], ["Pt", "1c", 0.5, 0.5, 0], ["Pt", "2e", 0, 0.5, 0.5], ["Pt", "2h", 0.5, 0.5, 0.2016], ["Pt", "2h", 0.5, 0.5, 0.4006], ["Pt", "4i", 0, 0.5, 0.1013], ["Pt", "4i", 0, 0.5, 0.3011]]}}, "values": {"formation_energy_eV_per_atom": -0.739, "energy_above_hull_meV_per_atom": 4, "cohesive_energy_eV_per_atom": 5.66, "band_gap_eV": 0.0, "states_at_fermi_level_per_eV_per_atom": 0.81, "unenhanced_sommerfeld_coefficient_mJ_per_K2_per_mol_of_atoms": 1.92, "density_g_per_cm3": 17.34, "volume_Å3_per_atom": 15.34, "magnetic_order": "none", "formation_energy_with_spin_orbit_eV_per_atom": -0.709, "band_gap_with_spin_orbit_eV": 0.0, "states_at_fermi_level_with_spin_orbit_per_eV_per_atom": 0.86, "dimensions_of_bonding": 3, "is_polar": false, "nearest_neighbours_Å": {"Mg–Pt": 2.76, "Pt–Pt": 2.77, "Hf–Pt": 2.79}, "neighbours": {"Mg1 and Mg2": "12 Pt at 2.76 to 2.81 Å [cuboctahedron]", "Hf": "12 Pt (4 at 2.79 and 8 at 2.81 Å) [cuboctahedron]", "Pt1": "4 Hf at 2.79 Å and 8 Pt at 2.81 Å [cuboctahedron]", "Pt2, Pt3, Pt4 and Pt6": "8 Pt at 2.77 to 2.79 Å and 4 Mg at 2.76 to 2.79 Å [cuboctahedron]", "Pt5": "8 Pt (6 at 2.79 and 2 at 2.81 Å), 2 Mg at 2.81 Å and 2 Hf at 2.81 Å [cuboctahedron]"}, "shortest_distances_of_other_pairs_Å": {"Mg–Mg": 3.88, "Hf–Hf": 3.95, "Mg–Hf": 4.0}, "lowest_mixture_of_other_formulas": [{"formula": "MgPt3", "space_group": "Pm-3m", "share_of_atoms": 0.6, "formation_energy_eV_per_atom": -0.625, "structure_is_from": "the Materials Project"}, {"formula": "MgHfPt6", "space_group": "P4/mmm", "share_of_atoms": 0.4, "formation_energy_eV_per_atom": -0.92, "structure_is_from": "Alexandria"}], "energy_above_that_mixture_meV_per_atom": 4}, "notes_on_the_results": {"notes": ["The relaxed crystal is itself among the listed phases, one built by analogy with a form of Mg₄HfPd₁₅.", "No lower state came from starting with parallel or opposed spins."]}, "run_times": {"relaxation_and_ground_state": ["The learned potential PET-MAD, first guess at the structure, which DFT may not use (20 atoms): 12 s on 4 vCPUs (AMD EPYC).", "Our DFT code, r²SCAN single point, 12 runs (20 atoms): from 19 s (100 k-points, light settings) to 57 s (100 k-points, spin-polarised, light settings) on 4 vCPUs, summing to 8.0 min.", "Our DFT code, r²SCAN single point, 3 runs (20 atoms): from 25 s to 57 s (both of those: 100 k-points, spin-polarised, light settings) on 16 vCPUs (Intel Xeon), summing to 2.3 min.", "Our DFT code, r²SCAN relaxation, 2 runs (20 atoms, 4 steps): 25 s (128 k-points) and 60 s (864 k-points) on 16 vCPUs (Intel Xeon).", "Our DFT code, r²SCAN single point with band energies (20 atoms, 144 k-points, bands at 96 k-points): 25 s on 16 vCPUs (Intel Xeon).", "Our DFT code, r²SCAN single point with density of states (20 atoms, 98 k-points, 784-point k-mesh for the density of states): 25 s on 16 vCPUs (Intel Xeon).", "Our DFT code, r²SCAN+SOC single point with density of states (20 atoms, 98 k-points, 784-point k-mesh for the density of states): 2.9 min on 16 vCPUs (Intel Xeon).", "Together these used 2.5 vCPU-hours."]}}